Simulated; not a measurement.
{"formula": "CrNi4Cu", "space_group": "P4/mmm", "property": "orbital make-up of the electronic states", "method": {"name": "r²SCAN, with Löwdin's projections of the states", "program": "our DFT code", "known_error": "In our tests on 61 crystals, our DFT code and VASP agreed within 0.05 eV on a centre and 1 point on a share nine times in ten, but another choice of orbitals often changes a share by 10 to 60% of itself, and typically moves a centre by 0.1 eV, or by 0.3 for an early metal's d and 0.7 for a metal's p."}, "notes": ["Our DFT code projects the states on free atoms' orbitals, made orthogonal by Löwdin's method, and our own script averages over energy, so counts and shares are approximate.", "A shell's centre is the mean energy of the middle 80% of its filled states, over all its element's atoms, and its marks are the means around their 10% and 90% points. Its count includes its share of the bonds, so a formally empty shell has one too.", "Energies are from the Fermi level, and states are counted down to −12 eV, or −17 for Cr 3d. A shell may have gaps between its marks, so its centre is a mean and needn't be a level. Weight in a distant band can pull a mark far out, and the centre too.", "Densities of states are of both spins, and are converged to about 5%, except beside narrow peaks and in dips. Those at the Fermi level are averaged over about 0.1 eV, so beside a steep edge they take in its tail.", "The rest of the states lies in shells that aren't named, such as most elements' outer s, or in no orbital, as between the atoms. Most metals' empty p shells aren't projected on, so their neighbours' counts and shares take in part of that weight.", "The remaining notes are on the crystal's structure and ground state.", "r²SCAN puts the magnetic metals Cr, Fe and Co too low in energy beside many of their compounds, so one that has been made can seem unstable, most of all where that element is among its competing phases.", "r²SCAN can give a metal moments that are too large, or that the real one lacks, and can choose the wrong order."], "structure": {"cell": {"a": 2.489, "c": 10.628}, "sites": [["Cr", "1a", 0, 0, 0], ["Ni", "2g", 0, 0, 0.3336], ["Ni", "2h", 0.5, 0.5, 0.1737], ["Cu", "1d", 0.5, 0.5, 0.5]], "relaxed_in": "r²SCAN", "starting_structure": "a calculated one from the Alexandria database"}, "values": {"filled_shells": {"Cr 3d": {"electrons_per_atom": 5.1, "centre_eV": -2.31, "lower_mark_eV": -4.3, "upper_mark_eV": -0.6}, "Ni 3d": {"electrons_per_atom": 8.8, "centre_eV": -2.0, "lower_mark_eV": -4.0, "upper_mark_eV": -0.5}, "Cu 3d": {"electrons_per_atom": 9.7, "centre_eV": -2.97, "lower_mark_eV": -4.4, "upper_mark_eV": -1.3}}, "states_at_the_fermi_level_per_eV_per_atom": 1.07, "mean_states_per_eV_per_atom_in_ranges_from_the_fermi_level": {"−1.5 to 0 eV": 1.94, "−0.3 to 0 eV": 1.3, "0 to 0.3 eV": 0.86, "0 to 1.5 eV": 0.54}, "shares_at_the_fermi_level_percent": {"Ni 3d": 78, "Cr 3d": 9, "Cu 3d": 5, "the rest": 8}, "states_at_the_fermi_level_per_eV_per_atom_of_its_element": {"Cr 3d": 0.59, "Ni 3d": 1.25, "Cu 3d": 0.29}}, "ground_state": {"method": "r²SCAN", "program": "our DFT code", "energy_above_hull_meV_per_atom": 42, "magnetic_order": "ferrimagnetic"}, "notes_on_the_results": {"notes": ["Within 1.5 eV of the Fermi level the density of states, per eV and atom and averaged over about 0.1 eV, is highest (2.49) at −0.75 eV. Within 1.5 eV of the Fermi level it is lowest (0.30) at +0.95 eV."]}, "run_times": {"this_property": ["Our DFT code, r²SCAN single point with density of states (12 atoms, 400 k-points, 2,527-point k-mesh for the density of states, spin-polarised): 66 s on 16 vCPUs (AMD EPYC)."]}}